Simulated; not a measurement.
{"formula": "Na2ErSbTe4", "space_group": "P2/m", "property": "band gap", "method": {"name": "HSE06, without phonons or spin–orbit coupling, but for the values that name the coupling", "program": "our DFT code", "known_error": "In our tests on six semiconductors with 4f electrons in the core, HSE06's gap was narrower than the measured one, mostly an edge of absorption, by 0.35 eV on average and by up to 0.6."}, "notes": ["Real 4f levels can lie within the gap, and absorb light below it.", "Coordinates of k are in the reciprocal axes of the conventional cell.", "The remaining notes are on the crystal's structure and ground state.", "Er is calculated as trivalent, with its 4f electrons held in the core, so their moment and levels are left out. Its PAW file is pslibrary's, regenerated with an added f projector that was set by agreement with VASP.", "The ground state's values with spin–orbit coupling are our DFT code's without it, plus the changes that VASP finds in r²SCAN, since our DFT code can't add it with our PAW files that hold 4f electrons in the core."], "values": {"band_gap_eV": 1.41, "gap_type": "indirect", "valence_top_at": "zone-boundary point k = (0, 0.5, 0)", "conduction_bottom_at": "zone-boundary point k = (0.5, 0, 0)", "least_direct_gap_eV": 1.69, "least_direct_gap_at": "zone-boundary point k = (0.5, 0, 0)", "band_gap_with_spin_orbit_eV": 1.33, "least_direct_gap_with_spin_orbit_eV": 1.51}, "structure": {"cell": {"a": 7.617, "b": 4.37, "c": 7.831, "beta": 108.68}, "sites": [["Na", "1a", 0, 0, 0], ["Na", "1e", 0.5, 0.5, 0], ["Er", "1f", 0, 0.5, 0.5], ["Sb", "1g", 0.5, 0, 0.5], ["Te", "2m", 0.2433, 0, 0.7319], ["Te", "2n", 0.254, 0.5, 0.2667]], "relaxed_in": "r²SCAN+rVV10", "starting_structure": "a calculated one from the Alexandria database"}, "ground_state": {"method": "r²SCAN+rVV10", "program": "our DFT code", "energy_above_hull_meV_per_atom": 4, "band_gap_eV": 1.21, "band_gap_with_spin_orbit_eV": 1.12, "magnetic_order_without_4f_moments": "none"}, "notes_on_the_results": {"notes": ["The gap with spin–orbit coupling is HSE06's, less the 0.08 eV that the coupling takes from the gap in VASP's r²SCAN on this structure. That is only an estimate. The least direct gap with it is estimated in the same way. The coupling can't be added in our DFT code, since our PAW files with 4f electrons in the core are only scalar-relativistic."]}, "run_times": {"this_property": ["Our DFT code, HSE06 single point with band energies (8 atoms, 54 k-points, bands at 10 k-points): 1.7 min on 16 vCPUs (AMD EPYC)."]}}